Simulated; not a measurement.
{"property": "adsorption energy", "adsorbate": "TaCl5", "adsorbate_name": "tantalum pentachloride", "adsorbate_formula": "Cl5Ta", "surface": "bare Mo(110)", "series": ["Adsorption of compounds of Ta on bare Mo(110), changing the ligands", "Adsorption of the compounds MCl5 on bare Mo(110), changing the central atom M", "Adsorption of TaCl5 on the close-packed faces of bare metals, changing the metal", "Adsorption of TaCl5 on the metals, nitrides and oxides that meet in selective deposition, changing the surface"], "definition": "The energy of the slab with one adsorbate, less those of the relaxed clean slab and the free adsorbate, so that a negative one means binding. It has no zero-point, thermal or spin–orbit term.", "method": "Plane-wave PAW DFT, with a dipole correction and Gaussian smearing of 0.2 eV, extrapolated to none. r²SCAN+rVV10 relaxed the slabs at a cutoff of 570 eV with a Γ-centred 3×3 mesh. rev-vdW-DF2 and vdW-DF2 each relaxed the lowest structure and its references again, with no search of its own (so a looser form may be lower in it) and with the slab scaled to its own lattice, at 510 eV (570 for vdW-DF2). The free adsorbate is in a box, at Γ with 0.01 eV of smearing. The DFT code's cutoffs are the middle of a smooth edge, and its single points have its search for lower electronic states. The slab's runs have no spin.", "slab": "The slab was cut from the bulk crystal, with 4 atomic layers. The lowest 2 are held at the bulk's places. Its cell has 64 Mo, and one adsorbate on one side, which is 0.89 per nm².", "search": "The learned potential PET-MAD with D3 and another learned potential proposed poses from 208 starts and 48 further moves. DFT took a few steps in 16 trials, and went on to relax 4. The search was for the whole molecule, and didn't look for its reactions, whose products may lie much lower. Starts were put in contact, so a barrier may lie between the gas and a structure here.", "known_errors": "Against 16 measured energies of NH₃ and small organic molecules on Cu, Ag, Au and Pt, r²SCAN+rVV10 failed our check. It missed them by 0.22 eV on average (31% of their mean), always binding too strongly, and changes between like cases by 0.22 eV (42%). The other methods' errors in the energies were 11% in rev-vdW-DF2, 34% in vdW-DF2 and 55% in RPBE (4 cases). None of those adsorbates had Cl or Ta. Against the RPA on its own structures, on Cu, Ru, Mo and TiN, r²SCAN+rVV10 bound molecules more strongly by 0.42 eV on average (44%, in 38 cases), and atoms and radicals by 0.45 eV (12%, in 17). rev-vdW-DF2 did so by 21% and 13%. In 70 random cases, two searches that were at least as thorough as this one differed by over 0.05 eV in five (by up to 1.2 eV, or about 50%), and in a sixth only one of them found a minimum with the molecule whole. So a lower structure is missed in a few per cent or more. In 25 cases, 1.3 to 2 times the area moved the energy by 0.02 eV on average (1%), and 0.19 at most. On ten metallic faces two more held layers moved CO's and O's energies by 0.06 eV on average (2%), and by 0.13 at most.", "adsorption_energy_eV": {"r²SCAN+rVV10": -4.44, "rev-vdW-DF2": -4.03, "vdW-DF2": -2.67}, "agreement": "The 3 functionals agree on the sign. They span 1.77 eV, or 40% of r²SCAN+rVV10's value.", "lower_product_from_another_start": {"about": "So in r²SCAN+rVV10 the whole adsorbate is at best metastable. The barrier to this wasn't calculated and may be high, and other products may lie lower.", "binding": "It is split into Cl3Ta (bonded to the surface's Mo) and 2 × Cl (bonded to the surface's Mo). Within the adsorbate 2 Ta–Cl bonds opened.", "energy_from_the_same_zero_eV": {"r²SCAN+rVV10": -5.43, "rev-vdW-DF2": -4.93, "vdW-DF2": -3.43}}, "log10_of_the_desorption_rate_per_s": {"about": "Only an estimate, which takes the binding energy for the barrier. Its prefactor of 1e16 per second is assumed, and could be off by two or three powers of ten. Each 0.1 eV of error in the energy is about another, and r²SCAN+rVV10 mostly binds too strongly, so the true rate is probably higher, and may lie outside the range. A reaction may come first.", "150 °C": {"r²SCAN+rVV10": -37, "range_over_the_functionals": [-37, -16]}, "300 °C": {"r²SCAN+rVV10": -23, "range_over_the_functionals": [-23, -7]}}, "in_r²SCAN+rVV10": {"geometry": {"about": "A bond here is a distance within 0.4 Å of the sum of two covalent radii, or 0.3 Å with H.", "binding": "Its Ta is bonded to 2 Mo of the surface; 2 of its Cl are each bonded to 1 Mo of the surface; 2 of its Cl are each bonded to 2 Mo of the surface.", "bonds_to_the_surface": {"adsorbate Ta (which had bonds to 5 Cl) to surface Mo": {"ang": [2.68, 2.68], "bond_index_ICOBI": [0.68, 0.68]}, "adsorbate Cl (which had bonds to 1 Ta) to surface Mo": {"ang": [2.46, 2.46, 2.56, 2.56, 2.74, 2.75], "bond_index_ICOBI": [0.4, 0.4, 0.26, 0.26, 0.19, 0.19]}}, "height_of_its_lowest_Ta_over_the_outermost_Mo_ang": 2.26, "its_most_changed_bonds_free_and_adsorbed_ang": {"Ta–Cl": [[2.267, 2.532], [2.267, 2.53], [2.319, 2.488], [2.319, 2.487]]}, "largest_move_in_the_slab_but_for_H_ang": {"Mo": 0.15}, "shortest_distance_to_its_periodic_images_ang": 5.83}, "parts_of_the_energy_eV": {"straining_the_slab": 0.38, "straining_the_adsorbate": 2.8, "between_its_periodic_images_without_the_slab": 0.0, "joining_the_two_in_those_shapes": -7.62}, "rVV10's_term_within_the_whole_eV": -0.85, "bader_charges_e": {"net_on_the_adsorbate's_atoms": -1.33, "at_its_closest_bonds_before_and_after": {"adsorbate Ta (which had bonds to 5 Cl)": [2.56, 1.77], "adsorbate Cl (which had bonds to 1 Ta)": [-0.54, -0.62], "surface Mo": [-0.07, 0.04]}}, "dipole_of_the_free_adsorbate_debye": 0.01, "work_function_clean_and_covered_eV": [4.74, 5.41], "d_band_centre_of_the_clean_site_from_the_fermi_level_eV": {"Mo": -0.22}, "vibrations": {"about": "Harmonic and unscaled. The slab is fixed but for atoms bonded to the adsorbate (unless 6.5 or more times as heavy as their partner), so some modes are partly the slab's. The zero-point change is with all of it fixed. The adsorbed list has only modes with over 12% of their kinetic energy on the adsorbate, so it may lack the Mo–Ta stretching against the surface, in which mostly the slab's lighter atom moves. Modes against the surface are rough, and those under 100 cm⁻¹ aren't listed.", "free_per_cm": [406, 405, 405, 365, 332, 188, 187, 167, 141, 141], "adsorbed_per_cm": [323, 287, 286, 266, 265, 240, 225, 215, 190, 184, 175, 169, 156, 153, 148, 144, 142, 135, 134, 126, 102], "change_of_zero_point_energy_on_adsorption_eV": 0.0}, "other_relaxed_structures": [{"binding": "Its Ta is bonded to 2 Mo of the surface; 2 of its Cl are each bonded to 1 Mo of the surface; 2 of its Cl are each bonded to 3 Mo of the surface.", "closest_bonds": ["adsorbate Ta (which had bonds to 5 Cl) to surface Mo, 2.68 Å", "adsorbate Ta (which had bonds to 5 Cl) to surface Mo, 2.69 Å"], "energy_from_the_same_zero_eV": -4.38}], "structure": {"about": "In Å, from the slab's nearest atom, with z along the outward normal.", "cell_ang": [[10.891, 0.0, 0.0], [-3.63, 10.268, 0.0], [0.0, 0.0, 28.0]], "adsorbate": ["Ta -2.23 -1.27 2.13", "Cl -1.35 -3.64 2.17", "Cl -2.23 -1.27 4.53", "Cl -3.11 1.10 2.17", "Cl -4.55 -2.13 2.42", "Cl 0.09 -0.42 2.42"], "nearest_atoms_of_the_slab": ["Mo 0.00 0.00 0.00", "Mo -4.46 -2.54 0.00", "Mo -1.81 -2.63 -0.14", "Mo -2.65 0.09 -0.14", "Mo -0.82 -5.15 -0.06", "Mo -3.64 2.61 -0.06", "Mo -5.45 0.03 -0.16", "Mo 0.99 -2.57 -0.16", "Mo -3.63 -5.14 -0.18", "Mo -0.83 2.60 -0.18", "Mo 2.75 0.03 -0.15", "Mo -7.21 -2.57 -0.15"]}}, "as_the_other_functionals_relaxed_it": {"rev-vdW-DF2": {"lattice_longer_by_percent": 0.1, "bond_from_its_Ta_to_Mo_ang": 2.69}, "vdW-DF2": {"lattice_longer_by_percent": 2.7, "bond_from_its_Ta_to_Mo_ang": 2.79}}, "orbital_levels_from_the_vacuum_eV": {"about": "An empty level within 1.2 eV of the vacuum is left out.", "r²SCAN+rVV10": {"free_adsorbate": {"highest_filled": -8.12, "lowest_empty": -4.33}}}, "runs_below": "They are those on the slab with its adsorbate, and any that ran out of memory. The references' had like inputs, and are left out with their warnings. The first steps were stopped after six on purpose, which the DFT code can call a failure.", "run_times": ["relaxations with a learned potential, and not DFT (70 atoms): 23 s on one shared H100.", "search for poses with the learned potential PET-MAD-S 1.6.0 and D3 (70 atoms): 473 s on 16 vCPUs (AMD EPYC).", "r²SCAN+rVV10 first steps from several poses in the DFT code, 5 runs (70 atoms): 881 to 2,550 s each on 8 vCPUs (AMD EPYC, Intel Xeon).", "r²SCAN+rVV10 relaxation, 2 runs (70 atoms): 499 to 899 s each on 8 vCPUs (AMD EPYC).", "r²SCAN+rVV10 forces at displaced structures, for vibrations, in the DFT code (70 atoms): 12,474 s on 8 vCPUs (AMD EPYC).", "run in the DFT code that needed more memory, 2 runs: 310 to 396 s each on 8 vCPUs (AMD EPYC).", "r²SCAN+rVV10 single point (70 atoms): 788 s on 16 vCPUs (Intel Xeon).", "r²SCAN+rVV10 single point, 2 runs (70 atoms): 351 to 439 s each on 8 vCPUs (AMD EPYC).", "rev-vdW-DF2 relaxation, 2 runs (70 atoms): 185 to 303 s each on 8 vCPUs (AMD EPYC).", "rev-vdW-DF2 single point, 2 runs (70 atoms): 100 to 135 s each on 8 vCPUs (AMD EPYC).", "vdW-DF2 relaxation, 2 runs (70 atoms): 263 to 1,458 s each on 8 vCPUs (AMD EPYC, Intel Xeon).", "vdW-DF2 single point, 2 runs (70 atoms): 123 to 293 s each on 16 vCPUs (Intel Xeon)."]}